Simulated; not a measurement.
{"material": "amorphous Al₃₀Ti₂₄Si₂₃Y₂₃ oxide", "family": "silicate glasses and oxynitrides", "design": {"base": "Al", "second": "Ti", "second_percent": 24, "third": "Y", "third_percent": 23, "fourth": "Si", "fourth_percent": 23, "nitrogen": 0}, "nominal_atomic_percent": {"Al": 10.97, "O": 63.44, "Si": 8.41, "Ti": 8.78, "Y": 8.41}, "method": "One cell of this glass, which learned potentials quenched from the melt and DFT then relaxed. One cell's values scatter about the glass's. Springs kept the hot anions from pairing. So fast a quench leaves more disorder than a real glass has, and the composition may really crystallise or unmix. VASP then calculated the cells in r²SCAN+rVV10 at one k-point, without spin. A cell counts as relaxed if no force is over 0.15 eV/Å. A learned potential proposes how the ions follow a strain or a field, and directions in which it slides are pinned. That can leave one cell's modulus a fifth too high. The moduli are Voigt's averages, an upper bound. Neighbours are counted within 1.32 times the cation's usual distance to its three nearest anions, and their means are over the cations. The mean bond length averages each kind of bond's median. The formation energy is from the elements' crystals and molecules, whose runs had their own cutoff and k-meshes, with no correction. The electrons' responses are plain r²SCAN's. The spectrum is of independent electrons on a finer mesh, with the empty bands raised by HSE06's shift. Tauc's line is fitted where α is 30,000 to 200,000 per cm, and no gap is given where it ends well below the cells' lowest transitions. The index is at 633 nm, from ε∞ in a finite field, with that spectrum's dispersion.", "check_against_measurements": {"summary": "Against measurements on dense films and bulk glasses of oxides and oxynitrides, this method's mean error, and its root-mean-square error in a change, were: density 1% low and 5% (45 cases); Young's modulus 18% low and 21% (29 cases); index 1% high and 3% (34 cases); dielectric constant κ 3% low and 37% (76 cases); Tauc gap 13% low and 23% (31 cases, and 1 with no value). Over amorphous materials of all sorts, they were 1% high and 2% for 50 bond lengths, and 1% high and 13% for 53 coordination numbers. No formation energy or thermal conductivity was compared.", "properties": {"density": {"bar": "met", "least_change_taken_as_resolved": "12%"}, "Young's modulus": {"bar": "missed, with an error in a change of 21% (23% among films), against a bar of 11% and 64% for predicting no change", "least_change_taken_as_resolved": "26%"}, "refractive index": {"bar": "missed, with an error in a change of 4.1% among films, against a bar of 3.5% and 19% for predicting no change", "least_change_taken_as_resolved": "7%"}, "dielectric constant κ": {"bar": "missed, with an error in a change of 37% (45% among films), against a bar of 15% and 90% for predicting no change", "least_change_taken_as_resolved": "45%"}, "Tauc gap": {"bar": "missed, with an error in a change of 23%, against a bar of 9% and 39% for predicting no change", "least_change_taken_as_resolved": "26%"}, "mean bond length": {"bar": "missed, with an error in a change of 2.7% among films, against a bar of 2% and 22% for predicting no change", "least_change_taken_as_resolved": "4%"}, "mean coordination number": {"bar": "missed, with an error in a change of 13% (15% among films), against a bar of 10% and 69% for predicting no change", "least_change_taken_as_resolved": "17%"}}}, "atoms_in_the_cell": {"Al": 12, "O": 66, "Si": 9, "Ti": 9, "Y": 8}, "density_g_per_cm3": 3.757, "youngs_modulus_gpa": 128.672, "mean_coordination": 5.237, "mean_bond_length_angstrom": 1.951, "formation_energy_ev_per_atom": -3.318, "static_dielectric_constant": 13.862, "refractive_index": 1.892, "tauc_gap_ev": 4.413, "bulk_modulus_gpa": 107.564, "shear_modulus_gpa": 49.466, "electronic_dielectric_constant": 3.47, "hse06_gap_between_levels_at_gamma_ev": 3.873, "failures": [], "structure_from_the_learned_potential": {"cubic_cell_side_angstrom": 10.753, "positions_angstrom": {"Al": [[0.791, 1.362, 6.671], [6.539, 3.3, 9.011], [1.457, 1.727, 3.494], [0.611, 2.981, 1.215], [9.527, 3.469, 7.716], [8.102, 8.085, 6.269], [3.231, 2.116, 5.594], [5.698, 10.735, 6.036], [9.644, 6.566, 8.018], [4.276, 5.42, 10.424], [0.666, 1.307, 9.291], [6.668, 9.536, 8.914]], "O": [[5.32, 10.356, 4.154], [5.016, 2.416, 8.897], [10.058, 0.879, 5.863], [2.399, 2.689, 2.227], [3.594, 7.626, 2.201], [5.033, 5.922, 6.871], [4.42, 9.144, 0.216], [7.619, 0.1, 9.654], [5.306, 6.719, 0.328], [3.964, 0.093, 1.926], [0.625, 5.308, 4.679], [7.985, 8.912, 7.85], [3.001, 0.9, 4.155], [2.694, 6.071, 0.293], [10.058, 9.287, 1.005], [3.451, 0.705, 10.122], [1.395, 2.28, 5.231], [5.145, 2.097, 3.15], [9.193, 5.163, 3.216], [0.164, 7.907, 8.439], [9.065, 6.862, 9.794], [1.289, 8.853, 5.979], [0.753, 10.72, 8.055], [10.281, 4.967, 8.321], [3.188, 9.73, 8.272], [5.51, 8.16, 8.66], [7.516, 6.172, 7.888], [9.227, 3.656, 6.004], [8.315, 2.722, 3.683], [1.358, 2.466, 10.391], [3.14, 7.407, 7.68], [2.938, 5.212, 2.816], [9.427, 6.905, 6.294], [4.707, 9.153, 6.267], [7.654, 5.765, 0.884], [4.91, 1.576, 5.963], [6.922, 5.107, 5.293], [3.498, 5.073, 8.909], [6.072, 4.947, 9.757], [9.117, 9.222, 5.402], [0.89, 9.325, 3.248], [0.476, 0.809, 2.175], [6.502, 3.755, 7.265], [5.635, 10.686, 7.924], [0.082, 2.931, 3.095], [1.835, 9.839, 0.699], [6.892, 2.819, 0.128], [0.442, 4.663, 0.648], [9.585, 2.602, 0.914], [8.927, 0.074, 3.558], [10.025, 0.659, 10.05], [0.979, 6.899, 2.273], [7.295, 8.51, 10.505], [3.674, 3.656, 4.655], [7.382, 0.558, 5.683], [7.964, 0.784, 1.405], [6.006, 4.512, 2.767], [8.94, 7.678, 2.888], [3.067, 6.822, 4.873], [2.662, 1.579, 7.245], [4.461, 4.066, 0.833], [6.027, 8.188, 2.369], [0.251, 2.492, 7.988], [6.771, 7.745, 5.12], [2.43, 4.963, 6.724], [8.312, 2.831, 8.857]], "Si": [[4.277, 8.649, 7.764], [6.554, 5.318, 6.852], [3.55, 5.82, 7.477], [0.61, 9.924, 1.815], [8.882, 0.043, 5.205], [2.439, 6.446, 1.849], [3.363, 10.362, 0.515], [4.88, 7.976, 1.225], [4.406, 0.664, 3.343]], "Ti": [[9.179, 1.683, 2.525], [7.201, 6.698, 9.932], [9.965, 4.053, 4.369], [6.408, 4.315, 0.971], [8.406, 1.544, 10.45], [2.438, 5.198, 4.831], [4.115, 1.027, 8.41], [3.959, 3.591, 2.615], [1.471, 8.975, 7.644]], "Y": [[9.881, 6.268, 1.266], [0.021, 7.76, 4.445], [4.726, 8.157, 4.369], [7.339, 6.263, 3.488], [6.592, 2.876, 5.044], [9.48, 9.336, 9.53], [1.344, 4.44, 9.429], [7.974, 9.408, 2.035]]}}, "structure_relaxed_by_dft": {"cubic_cell_side_angstrom": 10.704, "positions_angstrom": {"Al": [[0.732, 1.269, 6.708], [6.514, 3.217, 9.019], [1.416, 1.708, 3.47], [0.617, 3.141, 1.257], [9.569, 3.391, 7.718], [8.054, 8.006, 6.217], [3.154, 2.061, 5.57], [5.66, 10.621, 5.966], [9.552, 6.52, 7.992], [4.266, 5.376, 10.377], [1.054, 1.293, 9.367], [6.764, 9.488, 8.872]], "O": [[5.24, 10.298, 4.047], [5.023, 2.228, 8.988], [9.923, 0.813, 5.965], [2.36, 2.744, 2.261], [3.544, 7.669, 2.119], [5.022, 5.859, 6.815], [4.358, 9.235, 0.133], [7.802, 0.094, 9.521], [5.222, 6.76, 0.233], [3.898, 0.323, 1.743], [0.622, 5.266, 4.667], [8.045, 8.802, 7.812], [2.967, 0.879, 4.088], [2.67, 6.046, 0.275], [9.994, 9.197, 0.986], [2.894, 0.684, 9.903], [1.332, 2.157, 5.231], [5.131, 2.1, 3.173], [9.158, 5.207, 3.231], [0.232, 7.77, 8.407], [8.985, 6.868, 9.751], [1.297, 8.754, 5.957], [0.781, 10.559, 8.068], [10.208, 4.93, 8.302], [3.276, 9.669, 8.199], [5.602, 8.068, 8.589], [7.487, 6.09, 7.86], [9.201, 3.59, 6.022], [8.255, 2.751, 3.662], [1.387, 2.685, 10.412], [3.179, 7.349, 7.677], [2.96, 5.245, 2.806], [9.378, 6.831, 6.251], [4.714, 9.059, 6.194], [7.561, 5.785, 0.91], [4.806, 1.477, 6.043], [6.932, 5.017, 5.279], [3.513, 4.998, 8.866], [6.045, 4.886, 9.741], [9.033, 9.139, 5.321], [0.797, 9.318, 3.32], [0.45, 0.801, 2.167], [6.4, 3.668, 7.271], [5.673, 10.563, 7.872], [0.064, 2.95, 3.107], [1.796, 9.678, 0.786], [6.925, 2.788, 0.155], [0.391, 4.81, 0.717], [9.572, 2.681, 0.918], [8.874, 0.118, 3.531], [10.227, 0.723, 10.081], [0.966, 6.928, 2.298], [7.204, 8.514, 10.485], [3.627, 3.612, 4.678], [7.299, 0.529, 5.604], [8.016, 0.802, 1.332], [5.924, 4.503, 2.776], [8.841, 7.689, 2.883], [3.043, 6.8, 4.87], [2.62, 1.54, 7.245], [4.449, 4.041, 0.842], [5.958, 8.206, 2.296], [0.321, 2.41, 8.028], [6.71, 7.679, 5.085], [2.385, 4.942, 6.705], [8.3, 2.795, 8.817]], "Si": [[4.354, 8.564, 7.714], [6.533, 5.227, 6.832], [3.55, 5.752, 7.443], [0.55, 9.856, 1.857], [8.813, 0.013, 5.17], [2.406, 6.456, 1.829], [3.208, 10.377, 0.435], [4.828, 8.031, 1.128], [4.35, 0.68, 3.239]], "Ti": [[9.152, 1.715, 2.508], [7.121, 6.715, 9.861], [9.87, 4.057, 4.382], [6.409, 4.273, 0.978], [8.569, 1.566, 10.359], [2.418, 5.17, 4.82], [4.112, 0.95, 8.255], [3.955, 3.615, 2.624], [1.534, 8.845, 7.616]], "Y": [[9.782, 6.413, 1.244], [10.692, 7.671, 4.432], [4.668, 8.104, 4.281], [7.274, 6.233, 3.458], [6.536, 2.825, 5.023], [9.637, 9.415, 9.396], [1.316, 4.589, 9.453], [7.901, 9.398, 1.963]]}}, "run_times": ["melt and quench on the learned potential PET-MAD-S 1.6 (with VASP's single points, to correct its pressure), 6 runs (99 to 104 atoms): 7,110 to 8,317 s each on 4 vCPUs (AMD EPYC).", "r²SCAN+rVV10 relaxation in VASP, 6 runs (99 to 104 atoms): 418 to 1,660 s each on 16 vCPUs (AMD EPYC, Intel Xeon).", "r²SCAN response to a field in VASP, 4 runs (101 to 104 atoms): 707 to 1,491 s each on 16 vCPUs (AMD EPYC, Intel Xeon).", "r²SCAN+rVV10 force constants in VASP, 4 runs (101 to 104 atoms): 458 to 748 s each on 16 vCPUs (AMD EPYC, Intel Xeon).", "r²SCAN+rVV10 elastic constants in VASP, 5 runs (99 to 104 atoms): 778 to 1,160 s each on 16 vCPUs (AMD EPYC, Intel Xeon).", "HSE06 levels in VASP, 4 runs (101 to 104 atoms): 158 to 291 s each on 16 vCPUs (AMD EPYC, Intel Xeon).", "r²SCAN optical spectrum in VASP, 4 runs (101 to 104 atoms): 319 to 998 s each on 16 vCPUs (AMD EPYC, Intel Xeon).", "r²SCAN+rVV10 elastic constants in VASP, with no result: 1,544 s on 16 vCPUs (AMD EPYC)."]}